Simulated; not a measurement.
{"formula": "Ni13Al4Sb2Si2O28", "space_group": "C2/m", "property": "refractive index and optical absorption", "method": {"name": "r²SCAN+U by independent particles, moved to HSE06's gap, without excitons, local fields, phonons or spin–orbit coupling", "program": "dft", "known_error": "We have no test on magnets, and in our tests on 54 other crystals with direct gaps over 1.2 eV, it missed the refractive index measured below the gap by 3% on average."}, "notes": ["In a magnet one shift for all transitions is crude, and those within an ion's own shell, which colour many such crystals, are missing. If p, d or f levels of Sb form a band edge, spin–orbit coupling mixes them, which can brighten a weak or forbidden transition, though not one that parity forbids, and can shrink the spread between polarisations.", "The onsets share the error of HSE06's gap. In our tests on 44 magnetic insulators of 3d metals, HSE06 missed the measured gap, mostly an edge of absorption, by 0.7 eV on average, and was usually too wide.", "Coordinates of k are in the reciprocal axes of the conventional cell.", "The remaining notes are on the crystal's structure and ground state.", "In our tests on oxides of divalent Mn or Ni, the gap in r²SCAN with a U was mostly too narrow, by up to 1.8 eV.", "r²SCAN+U can choose the wrong magnetic order, or give one to a crystal that really has none."], "caution": "The crystal's structure or ground state is in some doubt; see the notes after the results.", "values": {"refractive_index_at_long_wavelengths": 1.89, "electronic_permittivity": 3.59, "refractive_index_at_589_nm": 1.93, "refractive_index_at_589_nm_by_polarisation": {"nearly perpendicular to the ab plane": 1.91, "at 6° from a": 1.94, "along b": 1.94}, "birefringence_at_long_wavelengths": 0.033, "birefringence_at_589_nm": 0.035, "abbe_number": 34, "onset_of_direct_absorption_at_1_per_μm_eV": 4.26, "onset_above_band_gap_eV": 0.57, "onset_of_direct_absorption_at_10_per_μm_eV": 4.95, "direct_absorption_at_589_nm_per_μm": 0, "efficiency_of_an_ideal_solar_cell_0.5_μm_thick_by_direct_absorption_percent": 0.0}, "structure": {"cell": {"a": 5.371, "b": 22.493, "c": 8.696, "beta": 100.6}, "sites": [["Ni", "2a", 0, 0, 0], ["Ni", "4g", 0, 0.2872, 0], ["Ni", "4g", 0, 0.4279, 0], ["Ni", "8j", 0.2168, 0.1439, 0.6405], ["Ni", "8j", 0.222, 0.4305, 0.6454], ["Al", "8j", 0.2229, 0.2852, 0.6728], ["Sb", "4g", 0, 0.1402, 0], ["Si", "4i", 0.2349, 0, 0.6892], ["O", "4i", 0.068, 0, 0.3545], ["O", "4i", 0.3108, 0, 0.8795], ["O", "8j", 0.1066, 0.2773, 0.3652], ["O", "8j", 0.1555, 0.4401, 0.3848], ["O", "8j", 0.1675, 0.1492, 0.3996], ["O", "8j", 0.196, 0.2096, 0.1172], ["O", "8j", 0.1989, 0.0749, 0.1194], ["O", "8j", 0.2204, 0.3565, 0.1223]], "relaxed_in": "r²SCAN+U (U = 2.4 eV on Ni)", "starting_structure": "a calculated one from the Materials Project"}, "ground_state": {"method": "r²SCAN+U", "program": "dft", "energy_above_hull_meV_per_atom": 40, "magnetic_order": "ferrimagnetic", "kind_of_order_is_decided_in_this_method": false}, "notes_on_the_results": {"notes": ["Every transition is moved up by 1.04 eV, which makes the least direct gap 3.89 eV, as in HSE06. The band gap in HSE06 is 3.69 eV, and without phonons nothing is absorbed between the two.", "The transition across r²SCAN+U's least direct gap, at the zone-boundary point k = (0.5, 0.5, −0.5), is forbidden or nearly so: its Kane energy 2|p|²/m is under 0.01 eV. The first transition at that point whose mean Kane energy is 1 eV or more lies 2.28 eV higher.", "Direct absorption that is under 1 per μm, but can still matter in a thick piece, begins at the least direct gap of 3.89 eV.", "Some polarisation reaches 1 per μm at 4.23 eV, and at 4.50 eV all of them do, a spread of 0.27 eV. The first polarisation lies along b and the last nearly perpendicular to the ab plane, 90° apart.", "The remaining notes are on the crystal's structure and ground state.", "The magnetic order is undecided, since the lowest states are too close to rank with confidence."]}, "run_times": {"this_property": ["HSE06 single point with band energies (49 atoms, 15 k-points, bands at 7 k-points, spin-polarised): 2.0 min on 32 vCPUs (AMD EPYC).", "r²SCAN+U single point with independent-particle optics (49 atoms, 80 k-points, 40-point k-mesh for the optics, 421 bands, k·p interpolation between the k-points, spin-polarised): 4.0 min on 16 vCPUs (AMD EPYC).", "r²SCAN+U single point with independent-particle optics (49 atoms, 80 k-points, 1 k-point for the optics, 135 empty bands, spin-polarised): 7.0 min on 16 vCPUs (AMD EPYC).", "Together these used 4.0 vCPU-hours."]}}